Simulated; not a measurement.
{"formula": "AgSb2", "space_group": "P-3m1", "property": "relaxed structure and formation energy", "method": {"name": "r²SCAN+rVV10", "program": "dft"}, "notes": ["A learned potential took the relaxation's first steps, and DFT finished it. No distortion of lower symmetry was looked for, except any that an order of spins or orbitals brings, so the crystal may be unstable against one.", "The values with spin–orbit coupling rest on a further run, with no atom moved. All the others leave it out.", "The hull is built from a list of measured and predicted phases of these elements, in the same method. Most of those were relaxed by a learned potential and then loosely by DFT, which in a few left the potential's cell as it was.", "In our tests the cohesive energies of 22 transition metals missed by 0.4 eV per atom on average, and a compound carries its elements' errors in proportion.", "The states at the Fermi level are averaged over about 0.1 eV.", "The formation energy is relative to fcc Ag and rhombohedral Sb."], "values": {"formation_energy_eV_per_atom": 0.119, "energy_above_hull_meV_per_atom": 119, "cohesive_energy_eV_per_atom": 2.8, "band_gap_eV": 0.0, "states_at_fermi_level_per_eV_per_atom": 0.38, "unenhanced_sommerfeld_coefficient_mJ_per_K2_per_mol_of_atoms": 0.9, "density_g_per_cm3": 7.72, "volume_Å3_per_atom": 25.18, "magnetic_order": "none", "formation_energy_with_spin_orbit_eV_per_atom": 0.122, "band_gap_with_spin_orbit_eV": 0.0, "states_at_fermi_level_with_spin_orbit_per_eV_per_atom": 0.4, "dimensions_of_bonding": 3, "is_polar": false, "nearest_neighbours_Å": {"Ag–Sb": 2.91}, "neighbours": {"Ag": "6 Sb at 2.91 Å [octahedron]", "Sb": "3 Ag at 2.91 Å and 3 Sb at 2.98 Å"}, "lowest_mixture_of_other_formulas": [{"formula": "Sb", "share_of_atoms": 0.667}, {"formula": "Ag", "share_of_atoms": 0.333}], "energy_above_that_mixture_meV_per_atom": 119}, "structure": {"cell": {"a": 4.105, "c": 5.175}, "sites": [["Ag", "1a", 0, 0, 0], ["Sb", "2d", "1/3", "2/3", 0.3256]], "relaxed_in": "r²SCAN+rVV10", "before_relaxation": {"source": "a calculated one from the Alexandria database", "space_group": "P-3m1", "cell": {"a": 4.195, "c": 5.149}, "sites": [["Ag", "1a", 0, 0, 0], ["Sb", "2d", "1/3", "2/3", 0.3235]]}}, "notes_on_the_results": {"notes": ["Another structure of this formula, one built by analogy with a form of AgP₂, in space group P2_1/c, lies 29 meV per atom below the crystal. That structure has a formation energy of 0.090 eV per atom and 29.2 Å³ per atom, and is listed with 12 atoms in its primitive cell. On its own mesh of k-points, that structure's gap is 0.7 eV in r²SCAN+rVV10 (a full calculation, which looks between those k-points, may find it up to 1 eV narrower, or closed).", "No lower state came from starting with parallel spins."], "on_the_method": {"known_error": "On compounds with a large volume per atom in our tests, it missed measured formation enthalpies by 0.06 eV per atom and volumes by 1.7% on average. Its competing phases and elements may have used any of our builds. Put on one zero, their energies agreed within 0.13 meV per atom in nine of ten, but about one magnetic run in fifty ended in another state."}}, "run_times": {"relaxation_and_ground_state": ["The learned potential PET-MAD, first guess at the structure, which DFT may not use (3 atoms): 12 s on 4 vCPUs (Intel Xeon).", "r²SCAN+rVV10 single point, 4 runs (3 atoms): from 8 s (144 k-points, spin-polarised) to 11 s (525 k-points, spin-polarised, light settings) on 4 vCPUs (Intel Xeon), summing to 38 s.", "r²SCAN+rVV10 relaxation (3 atoms, 486 k-points, 5 steps): 16 s on 4 vCPUs (Intel Xeon).", "r²SCAN+rVV10 relaxation (3 atoms, 3,328 k-points, 5 steps): 19 s on 16 vCPUs (Intel Xeon).", "r²SCAN+rVV10 single point with band energies (3 atoms, 800 k-points, bands at 359 k-points): 23 s on 4 vCPUs (Intel Xeon).", "r²SCAN+rVV10 single point with density of states (3 atoms, 2,112 k-points): 21 s on 4 vCPUs (Intel Xeon).", "r²SCAN+rVV10+SOC single point with density of states (3 atoms, 2,112 k-points): 22 s on 16 vCPUs (Intel Xeon).", "Together these used 18 vCPU-minutes."]}}